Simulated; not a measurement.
{"material": "amorphous Co₆₁B₃₄Fe₅", "nominal_atomic_percent": {"B": 34.0, "Co": 61.0, "Fe": 5.0}, "how_its_cells_were_made": "The learned potential PET-OMat-S 1.0 cooled 4 melts of about 100 atoms (starting temperature 2300 to 2600 K) at 64 to 71 K/ps, with its pressure corrected to DFT's, to 45% of their starting temperature, and then to 300 K in a few ps. VASP, in r²SCAN at one k-point, with collinear spin from a ferromagnetic start, then relaxed each glass's atoms and volume at 0 K. So fast a quench leaves more disorder than a real glass has, and the composition may really crystallise or unmix.", "cell": "Number 3 of 4. One cell's values scatter about the glass's.", "atoms_in_the_cell": {"B": 34, "Co": 60, "Fe": 5}, "structure": {"method": "A learned potential's quench, relaxed in r²SCAN by VASP.", "cubic_cell_side_angstrom": 9.616, "positions_angstrom": {"B": [[0.64, 7.37, 6.27], [2.75, 3.07, 4.52], [5.55, 7.35, 2.83], [9.54, 0.57, 5.61], [3.08, 3.62, 8.62], [3.89, 1.71, 4.12], [2.18, 2.08, 8.18], [6.83, 6.94, 5.69], [4.03, 3.42, 0.55], [0.72, 4.03, 0.89], [1.04, 6.09, 1.18], [8.11, 5.29, 3.31], [0.94, 1.0, 1.25], [4.41, 5.0, 6.15], [6.63, 1.77, 3.06], [8.89, 3.75, 9.51], [6.04, 8.49, 9.15], [0.97, 8.16, 8.83], [3.66, 9.52, 0.87], [5.13, 4.3, 3.15], [4.11, 1.8, 1.35], [7.37, 4.62, 0.31], [8.82, 7.93, 8.68], [1.87, 9.11, 1.6], [2.69, 5.79, 6.3], [5.11, 6.96, 8.51], [3.87, 6.4, 0.08], [8.99, 3.86, 3.77], [8.77, 8.28, 2.69], [9.19, 3.52, 6.61], [8.34, 2.25, 3.03], [2.53, 6.5, 3.25], [4.11, 7.09, 4.1], [4.86, 9.36, 6.31]], "Co": [[2.19, 7.42, 5.0], [7.6, 9.41, 5.94], [3.67, 9.39, 4.64], [2.11, 2.52, 0.61], [0.23, 6.08, 4.44], [6.09, 5.67, 7.11], [3.43, 3.42, 2.59], [8.23, 1.59, 7.21], [0.22, 0.41, 3.0], [5.41, 4.96, 9.59], [1.04, 7.58, 2.68], [6.86, 3.2, 6.31], [9.55, 8.8, 0.81], [7.09, 8.4, 1.58], [7.57, 0.09, 3.62], [2.58, 4.94, 0.5], [6.23, 8.16, 7.23], [8.41, 7.01, 6.9], [5.75, 8.35, 4.65], [5.83, 1.24, 4.96], [3.39, 8.23, 2.65], [5.7, 0.61, 0.42], [0.9, 1.96, 6.73], [4.15, 8.96, 8.3], [6.53, 5.54, 2.08], [2.35, 9.35, 6.57], [8.16, 4.72, 7.92], [3.75, 1.58, 6.43], [6.9, 3.58, 3.81], [0.1, 9.1, 7.29], [3.14, 5.11, 4.48], [1.27, 4.92, 2.72], [9.6, 1.62, 9.13], [0.93, 3.79, 4.99], [5.6, 5.77, 4.51], [2.29, 7.47, 0.48], [8.75, 6.44, 1.67], [0.25, 6.25, 8.99], [4.03, 1.76, 8.91], [0.66, 5.38, 6.72], [4.26, 7.23, 6.24], [7.12, 2.63, 9.09], [2.14, 7.28, 7.58], [8.03, 5.05, 5.46], [2.01, 0.23, 9.22], [5.2, 0.4, 2.68], [5.0, 3.45, 7.56], [4.74, 3.39, 4.96], [4.88, 7.8, 0.9], [2.74, 1.0, 2.52], [4.14, 5.83, 2.22], [7.73, 9.55, 8.83], [8.72, 2.18, 4.95], [2.7, 3.75, 6.59], [5.9, 1.06, 7.55], [9.48, 8.42, 4.78], [8.47, 3.88, 1.8], [3.71, 5.49, 7.97], [0.94, 3.78, 8.44], [7.59, 7.12, 3.81]], "Fe": [[7.24, 6.73, 9.24], [0.86, 2.64, 2.72], [5.86, 3.06, 1.51], [8.03, 1.16, 1.3], [1.73, 1.27, 4.7]]}}, "density": {"method": "The volume that VASP's r²SCAN gave after the learned potential's quench.", "known_error": "Against 31 measured amorphous metals it was 3% high on average, and its root-mean-square error in a change was 9%.", "g_per_cm3": 7.81}}